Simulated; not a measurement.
{"formula": "CrMn3Co4", "space_group": "I4/mmm", "property": "plasma frequency and Fermi velocity", "method": {"name": "r²SCAN", "program": "The DFT code and BoltzTraP2 26.3.1", "known_error": "In our tests on 28 metals, its plasma frequencies missed the measured ones by 13% in the median and were mostly too high, most of all in the magnets Fe and FeSn, at 1.7 and 2.6 times the measured."}, "notes": ["BoltzTraP2 interpolated the bands from 525 irreducible k-points. The sums over the Fermi surface are at 300 K, without spin–orbit coupling. The plasma frequency is Drude's, unscreened. All electrons are taken to have one mean free path λ, which isn't calculated. Correlations that make electrons heavier are left out.", "These are the figures of the magnetic order that is given, and can change much with that order.", "The remaining notes are on the crystal's structure and ground state.", "r²SCAN puts the magnetic metals Cr, Fe and Co too low in energy beside many of their compounds, so one that has been made can seem unstable, most of all where that element is among its competing phases.", "r²SCAN can give a metal moments that are too large, or that the real one lacks, and can choose the wrong order.", "r²SCAN's large moments on Mn made several metals' volumes over 5% too large in our tests."], "structure": {"cell": {"a": 4.043, "c": 11.613}, "sites": [["Cr", "2a", 0, 0, 0], ["Mn", "2b", 0, 0, 0.5], ["Mn", "4e", 0, 0, 0.2512], ["Co", "8g", 0, 0.5, 0.1233]], "relaxed_in": "r²SCAN", "starting_structure": "a calculated one from the Alexandria database"}, "values": {"plasma_frequency_eV": 2.87, "rms_fermi_velocity_1e5_m_per_s": 2.81, "resistivity_times_mean_free_path_1e-16_ohm_m2": 19.9, "lowest_plasma_frequency_eV": 2.38, "highest_plasma_frequency_eV": 3.09, "resistivity_times_mean_free_path_along_best_axis_1e-16_ohm_m2": 16.7, "resistivity_times_mean_free_path_along_worst_axis_1e-16_ohm_m2": 32.1, "spin_polarisation_of_current_percent": 49}, "ground_state": {"method": "r²SCAN", "program": "dft", "energy_above_hull_meV_per_atom": 95, "magnetic_order": "ferrimagnetic"}, "notes_on_the_results": {"notes": ["The plasma frequency is 3.09 eV in the ab plane and 2.38 along c, with a root mean square of 2.87.", "The resistivity times λ is 16.7 × 10⁻¹⁶ Ω m² in the ab plane and 32.1 along c, with a harmonic mean of 19.9.", "The mean plasma frequency is 2.48 eV for the majority spin and 1.45 eV for the minority spin, which add in squares. In these sums the two spins have 0.15 and 0.33 states per eV and atom, with root-mean-square velocities of 4.34 and 1.71 × 10⁵ m/s. With one relaxation time, the current's spin polarisation is 49%, in favour of the majority spin."]}, "run_times": {"this_property": ["r²SCAN single point with band energies, 6 runs (8 atoms, 864 k-points, spin-polarised): from 12 s (bands at 87 k-points) to 22 s (bands at 320 k-points) on 16 vCPUs (AMD EPYC), summing to 99 s.", "BoltzTraP2, band interpolation and Boltzmann transport, 3 runs (8 atoms, 15 bands): from 6 s (87 irreducible k-points) to 8 s (525 irreducible k-points) on 4 vCPUs (Intel Xeon), summing to 20 s.", "Together these used 28 vCPU-minutes."]}}